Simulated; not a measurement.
{"material": "amorphous Sb₅₅Te₃₅Se₁₀", "nominal_atomic_percent": {"Sb": 55.0, "Se": 10.0, "Te": 35.0}, "how_its_cells_were_made": "A learned potential (a NEP) cooled 6 melts of about 100 atoms (starting temperature 1200 K) at 0.7 to 6.3 K/ps, under 0.3 GPa, and another, PET-MAD, annealed them. VASP, in r²SCAN+rVV10 without spin, then relaxed each glass's atoms and volume at 0 K. The melts were cooled under a load, which was chosen to bring six trial glasses near their measured densities. So fast a quench leaves more disorder than a real glass has, and the composition may really crystallise or unmix.", "remarks": ["Some of these results are doubtful; see the notes after them."], "cells": 5, "density": {"method": "The volume that VASP's r²SCAN+rVV10 gave after the learned potential's quench.", "known_error": "It was about 4% under the measured density in 32 chalcogenide glasses and films.", "g_per_cm3": 5.9}, "thermal_conductivity": {"method": "Calculated by the harmonic theory of Allen and Feldman, in r²SCAN+rVV10 without spin, by our plane-wave PAW DFT code. That relaxed each cell's atoms again at its volume, to 0.003 eV/Å, and found its force constants by perturbation theory, at 300 eV and Γ. They were interpolated to 4×4×4 wavevectors, with the long-ranged forces of the Born charges. Those forces are left out in cells 1, 3, 4 and 5, where the filled and empty levels at that k-point, which may be a defect's, lie within 0.5 eV, and the levels there are smeared by 0.05 eV. A mode's diffusivity sums its couplings to the others by the heat flux, and we gave that sum's delta function a Gaussian's standard deviation of 0.27 to 0.28 meV, which is four spacings of the lower half of the modes. The modes have Bose–Einstein statistics, and the structure is frozen at every temperature. Anharmonicity, the long free paths of sound waves, any electrons' heat and a film's interfaces are left out.", "known_error": "It usually reads low, and it failed its check on changes. For about 35 chalcogenide glasses and films at room temperature, it gave a median of about 0.75 of the measured value, and 0.6 to 1.15 for eight in ten. Most bulk selenides read about 0.7, as did Ge₂Sb₂Te₅, the best-measured film, while one laboratory's films and two Te-rich glasses mostly read high. It followed the changes among bulk Ge–Ga–Se glasses, but among like tellurides it did worse than assuming none. Other temperatures are unchecked, and many such glasses soften or crystallise below 600 K.", "numerical_tests": "In tests on about ten chalcogenide cells, another k-point moved the value at 300 K by up to 4%, and the recommended 500 eV by about 1% at most. Leaving out the Born charges' forces lowered it by 2 to 6%. VASP's force constants, with our own sum, gave 7% more in one cell. Twice the atoms moved GeSe₂'s by −1 ± 3%.", "cautions": ["Some of these results are doubtful; see the notes after them."], "at_300_k_w_per_m_k": 0.163, "its_standard_error_over_the_cells": 0.006, "by_cell_at_300_k_w_per_m_k": {"1": 0.151, "2": 0.181, "3": 0.171, "4": 0.166, "5": 0.146}, "thermal_diffusivity_at_300_k_mm2_per_s": 0.135, "by_temperature_w_per_m_k": {"100 K": 0.152, "150 K": 0.159, "200 K": 0.161, "250 K": 0.162, "300 K": 0.163, "400 K": 0.164, "500 K": 0.164, "600 K": 0.164}, "notes_on_the_results": {"cautions": ["In cells 1, 2 and 4, some interpolated modes away from Γ are imaginary, and are left out."]}}, "minimum_thermal_conductivity": {"method": "Cahill and Pohl's formula, for comparison, with the speeds of sound from Voigt's averages of VASP's r²SCAN+rVV10 elastic constants. For those a learned potential proposed how the ions follow a strain.", "known_error": "It reads high. For about 35 chalcogenides, the value at 300 K was a median 1.3 times the measured one, and 1.1 to 2.1 for eight in ten. Such cells' Young's moduli average about 14% under the measured ones, so the speeds are probably a little low.", "longitudinal_and_transverse_speeds_km_per_s": [2.31, 1.25], "at_300_k_w_per_m_k": 0.25, "at_high_temperature_w_per_m_k": 0.26}, "thermodynamics": {"method": "Our harmonic sums over the same r²SCAN+rVV10 modes of our DFT code, at constant volume.", "known_error": "They weren't checked against measurements. They leave out anharmonicity, expansion, the glass transition and the configurational entropy.", "heat_capacity_j_per_g_k": {"100 K": 0.174, "150 K": 0.191, "200 K": 0.198, "250 K": 0.202, "300 K": 0.204, "400 K": 0.206, "500 K": 0.207, "600 K": 0.207}, "vibrational_entropy_at_300_k_j_per_k_and_mole_of_atoms": 49.2, "zero_point_energy_mev_per_atom": 17.8}, "vibrations": {"method": "Our sums over the same harmonic r²SCAN+rVV10 modes and Allen–Feldman diffusivities of our DFT code, with the cells pooled. A participation ratio is 1 where all atoms share a mode's energy equally.", "known_error": "They weren't checked against measurements. In four cells of various glasses, VASP's wavenumbers agreed within about 5 cm⁻¹ (root mean square). So small a cell describes the lowest band poorly, and overstates a localised mode's participation ratio.", "columns": ["per cent of the modes", "their mean diffusivity in mm²/s", "per cent of the conductivity at 300 K", "their mean participation ratio at Γ", "per cent of the infrared intensity at Γ, by the Born charges of cell 2"], "by_wavenumber_per_cm": {"0 to 20": [3.1, 0.522, 12.2, 0.39, 1.0], "20 to 40": [12.4, 0.284, 26.5, 0.52, 7.7], "40 to 60": [16.5, 0.2, 24.9, 0.51, 12.1], "60 to 80": [15.1, 0.148, 16.7, 0.46, 15.1], "80 to 100": [9.9, 0.087, 6.4, 0.31, 17.3], "100 to 120": [6.1, 0.058, 2.6, 0.16, 11.3], "120 to 140": [9.1, 0.054, 3.6, 0.23, 12.5], "140 to 160": [15.0, 0.047, 5.1, 0.27, 12.8], "160 to 180": [8.9, 0.029, 1.9, 0.17, 6.4], "180 to 200": [2.3, 0.006, 0.1, 0.05, 3.3], "200 to 220": [1.5, 0.004, 0.0, 0.03, 0.6], "220 to 240": [0.1, 0.0, 0.0, 0.02, 0.0]}}, "notes_on_the_results": {"remarks": ["4 of the 6 melts showed Bragg peaks at first, and ended amorphous only when cooled again, faster.", "1 of the 6 melts ended with crystallites or stacked layers, and is left out."]}, "run_times": ["r²SCAN+rVV10 relaxation, perturbation theory and Allen–Feldman sums in our DFT code, 4 runs (98 to 102 atoms): 2,577 to 4,361 s each on 16 vCPUs (AMD EPYC, Intel Xeon).", "r²SCAN+rVV10 relaxation, perturbation theory with a field and Allen–Feldman sums in our DFT code (98 atoms): 1,245 s on 16 vCPUs (AMD EPYC)."]}